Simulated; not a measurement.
{"formula": "Mg2NiAuN", "space_group": "P4/mmm", "property": "Bader charges", "method": {"name": "r²SCAN, with Bader's analysis of the density", "program": "our DFT code", "known_error": "In our tests on over 100 crystals, our DFT code's and VASP's mean charges of an element differed by 0.01 e in the median, and by about 0.3 e at most, in perchlorates, where our DFT code's match a calculation with all the electrons."}, "notes": ["A Bader charge is not an oxidation state: in a salt it's usually smaller, and in an alloy it also counts how the atoms share the space.", "Our own script averages the atoms' charges, and gives any maximum of the density on a bond between two like atoms of a non-metal or metalloid to those atoms.", "Electrons between the atoms, as in an electride, count as an atom's unless the density has a maximum there.", "The values leave out spin–orbit coupling.", "The remaining notes are on the crystal's structure and ground state.", "r²SCAN can give a metal moments that are too large, or that the real one lacks, and can choose the wrong order."], "values": {"mean_charges_e": {"Mg": 1.67, "Ni": 0.23, "Au": -1.7, "N": -1.86}, "mean_basin_volumes_Å3": {"Mg": 5.3, "Ni": 13.6, "Au": 30.6, "N": 13.8}}, "structure": {"cell": {"a": 4.332, "c": 3.654}, "sites": [["Mg", "2e", 0, 0.5, 0.5], ["Ni", "1a", 0, 0, 0], ["Au", "1c", 0.5, 0.5, 0], ["N", "1b", 0, 0, 0.5]], "relaxed_in": "r²SCAN", "starting_structure": "a calculated one from the Alexandria database"}, "ground_state": {"method": "r²SCAN", "program": "our DFT code", "energy_above_hull_meV_per_atom": 109, "magnetic_order": "antiferromagnetic"}, "run_times": {"this_property": ["Our DFT code, r²SCAN single point with Bader charges (10 atoms, 640 k-points, spin-polarised): 31 s on 16 vCPUs (AMD EPYC)."]}}